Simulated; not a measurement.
{"formula": "PbPaF7", "space_group": "P2_1/m", "property": "refractive index and optical absorption", "method": {"name": "r²SCAN by independent particles, moved to HSE06's gap, without excitons, local fields, phonons or spin–orbit coupling", "program": "dft", "known_error": "In our tests on 54 crystals with direct gaps over 1.2 eV, it missed the refractive index measured below the gap by 3% on average, while Abbe numbers were about a quarter too high, and absorption near the edge was often only half the measured."}, "notes": ["If p, d or f levels of Pb and Pa form a band edge, spin–orbit coupling mixes them, which can brighten a weak or forbidden transition, though not one that parity forbids. r²SCAN misplaces the f levels of Pa, so the transitions from or to them are unreliable.", "The onsets share the error of HSE06's gap. In our three tests on gaps that end in an empty f level, HSE06 without spin–orbit coupling lay 0 to 1.1 eV above the measured optical gap.", "In our tests on five halides of Tl or Pb, HSE06's gap with the coupling was 0.4 to 1.0 eV narrower than the measured one.", "Coordinates of k are in the reciprocal axes of the conventional cell.", "The remaining notes are on the crystal's structure and ground state.", "Few compounds of Pa have been made, so a missing competing phase is likelier than usual.", "Where empty 5f levels set the gap, that in r²SCAN can be far narrower than a hybrid functional's, and we haven't tested it against measurement.", "With spin–orbit coupling a gap in r²SCAN is usually too narrow, so it needn't be nearer the real one than the gap without."], "caution": "Some of these results are doubtful; see the notes after them.", "structure": {"cell": {"a": 5.064, "b": 7.592, "c": 7.054, "beta": 93.43}, "sites": [["Pb", "2e", 0.0151, 0.25, 0.3029], ["Pa", "2e", 0.4677, 0.25, 0.7889], ["F", "2e", 0.1323, 0.25, 0.9612], ["F", "2e", 0.6216, 0.25, 0.5109], ["F", "2e", 0.6397, 0.25, 0.0864], ["F", "4f", 0.1952, 0.066, 0.6436], ["F", "4f", 0.3007, 0.5168, 0.1948]], "relaxed_in": "r²SCAN", "starting_structure": "a guess, made by putting other elements into another crystal's structure, and relaxing or resizing it with learned potentials"}, "values": {"refractive_index_at_long_wavelengths": 1.7, "electronic_permittivity": 2.89, "refractive_index_at_589_nm": 1.72, "refractive_index_at_589_nm_by_polarisation": {"along b": 1.72, "at 15° from a": 1.72, "at 18° from c": 1.73}, "birefringence_at_long_wavelengths": 0.011, "birefringence_at_589_nm": 0.012, "abbe_number": 43, "onset_of_direct_absorption_at_1_per_μm_eV": 5.55, "onset_above_band_gap_eV": 0.28, "onset_of_direct_absorption_at_10_per_μm_eV": 5.79, "direct_absorption_at_589_nm_per_μm": 0, "efficiency_of_an_ideal_solar_cell_0.5_μm_thick_by_direct_absorption_percent": 0.0}, "ground_state": {"method": "r²SCAN", "program": "dft", "energy_above_hull_meV_per_atom": 0, "magnetic_order": "none"}, "notes_on_the_results": {"notes": ["Every transition is moved up by 1.35 eV, which makes the least direct gap 5.28 eV, as in HSE06. That is also its band gap.", "The transition across r²SCAN's least direct gap, at the zone-boundary point k = (0.5, 0, −0.5), is forbidden or nearly so: its Kane energy 2|p|²/m is under 0.01 eV. The first transition at that point whose mean Kane energy is 1 eV or more lies 3.03 eV higher.", "The polarisations' onsets lie close together: their spread, from where one reaches 1 per μm to where all do, is 0.04 eV.", "Up to 12 eV, the mean ε₂, smoothed by 0.1 eV, has peaks of 2.5 at 7.3 eV and 4.3 at 9.7 eV.", "Spin–orbit coupling, which is left out, narrows the least direct gap by 0.22 eV, and may move the onsets by as much."]}, "run_times": {"this_property": ["HSE06 single point with band energies (18 atoms, 24 k-points, bands at 5 k-points): 58 s on 16 vCPUs (AMD EPYC).", "r²SCAN single point with independent-particle optics (18 atoms, 72 k-points, 36-point k-mesh for the optics, 157 bands, k·p interpolation between the k-points): 89 s on 4 vCPUs (Intel Xeon).", "r²SCAN single point with independent-particle optics (18 atoms, 72 k-points, 1 k-point for the optics, 57 empty bands): 29 s on 4 vCPUs (Intel Xeon).", "Together these used 23 vCPU-minutes."]}}